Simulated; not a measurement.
{"formula": "MgAl2(PO4)3", "space_group": "Cc", "property": "orbital make-up of the electronic states", "method": {"name": "r²SCAN, with Löwdin's projections of the states", "program": "our DFT code", "known_error": "In our tests on 61 crystals, our DFT code and VASP agreed within 0.05 eV on a centre and 1 point on a share nine times in ten, but another choice of orbitals often changes a share by 10 to 60% of itself, and typically moves a centre by 0.1 eV, or by 0.3 for an early metal's d and 0.7 for a metal's p."}, "notes": ["Our DFT code projects the states on free atoms' orbitals, made orthogonal by Löwdin's method, and our own script averages over energy, so counts and shares are approximate.", "A shell's centre is the mean energy of the middle 80% of its filled states, over all its element's atoms, and its marks are the means around their 10% and 90% points. Its count includes its share of the bonds, so a formally empty shell has one too.", "What a shell has below the lowest energy that is counted, as in the 2s bands of N, O and F, is left out, so its count can be short.", "Energies are from the Fermi level, and states are counted down to −12 eV. A shell may have gaps between its marks, so its centre is a mean and needn't be a level. Weight in a distant band can pull a mark far out, and the centre too.", "Densities of states are of both spins, and are converged to about 5%, except beside narrow peaks and in dips. Those at the Fermi level are averaged over about 0.1 eV, so beside a steep edge they take in its tail.", "The rest of the states lies in shells that aren't named, such as most elements' outer s, or in no orbital, as between the atoms. Most metals' empty p shells aren't projected on, so their neighbours' counts and shares take in part of that weight.", "The remaining notes are on the crystal's structure and ground state.", "r²SCAN can give a metal moments that are too large, or that the real one lacks, and can choose the wrong order."], "caution": "The crystal's structure or ground state is in some doubt; see the notes after the results.", "values": {"filled_shells": {"Al 3p": {"electrons_per_atom": 0.7, "centre_eV": -4.63, "lower_mark_eV": -8.0, "upper_mark_eV": -1.6}, "P 3p": {"electrons_per_atom": 1.0, "centre_eV": -5.07, "lower_mark_eV": -6.6, "upper_mark_eV": -2.2}, "O 2p": {"electrons_per_atom": 5.1, "centre_eV": -2.75, "lower_mark_eV": -6.6, "upper_mark_eV": -0.4}}, "states_at_the_fermi_level_per_eV_per_atom": 0.33, "mean_states_per_eV_per_atom_in_ranges_from_the_fermi_level": {"−1.5 to 0 eV": 0.63, "−0.3 to 0 eV": 0.67, "0 to 0.3 eV": 0.18, "0 to 1.5 eV": 0.038}, "shares_at_the_fermi_level_percent": {"O 2p": 99, "the rest": 1}, "states_at_the_fermi_level_per_eV_per_atom_of_its_element": {"Al 3p": 0.004, "P 3p": 0.005, "O 2p": 0.49}}, "structure": {"cell": {"a": 13.205, "b": 12.826, "c": 8.926, "beta": 91.2}, "sites": [["Mg", "4a", -0.0016, 0.1245, -0.0069], ["Al", "4a", 0.1228, 0.4876, 0.7376], ["Al", "4a", 0.2625, 0.1258, 0.4828], ["P", "4a", 0.0016, 0.3788, -0.0028], ["P", "4a", 0.1451, 0.0174, 0.7383], ["P", "4a", 0.2475, 0.376, 0.4782], ["O", "4a", 0.0157, 0.2671, 0.0462], ["O", "4a", 0.0306, 0.4536, 0.1246], ["O", "4a", 0.0703, 0.0351, 0.1314], ["O", "4a", 0.065, 0.4021, 0.8598], ["O", "4a", 0.0827, 0.0977, 0.8218], ["O", "4a", 0.1881, 0.4192, 0.3427], ["O", "4a", 0.1925, 0.0626, 0.3441], ["O", "4a", 0.204, 0.4191, 0.6233], ["O", "4a", 0.2299, 0.0713, 0.6541], ["O", "4a", 0.2337, 0.2572, 0.4787], ["O", "4a", 0.3582, 0.4034, 0.4681], ["O", "4a", 0.3898, 0.1027, 0.4542]], "relaxed_in": "r²SCAN", "starting_structure": "a calculated one from the Alexandria database"}, "ground_state": {"method": "r²SCAN", "program": "our DFT code", "energy_above_hull_meV_per_atom": 122, "magnetic_order": "ferromagnetic", "kind_of_order_is_decided_in_this_method": false}, "notes_on_the_results": {"notes": ["Within 1.5 eV of the Fermi level the density of states, per eV and atom and averaged over about 0.1 eV, is highest (1.06) at −0.50 eV. It stays above half of that from −1.08 to −0.03 eV. Within 1.5 eV of the Fermi level it is lowest (0.000) at the upper end of that range.", "The remaining notes are on the crystal's structure and ground state.", "The magnetic order is undecided, since the lowest states are too close to rank with confidence.", "The ground state's Fermi level lies about 0.3 eV below a gap of about 5.9 eV, with 2 holes between them for every 36 atoms. The crystal's carriers and moments are those of holes in its anions' p bands. A functional without exact exchange spreads such holes too far, and so can a hybrid on the same symmetric structure. A real crystal would probably trap them, on single anions or in bonds between two, and not be a magnetic metal."]}, "run_times": {"this_property": ["Our DFT code, r²SCAN single point with density of states (36 atoms, 4×4×4 k-mesh, 392-point k-mesh for the density of states, spin-polarised): 7.8 min on 16 vCPUs (AMD EPYC)."]}}